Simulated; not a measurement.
{"formula": "V2Co2Pt", "space_group": "P4/mbm", "property": "electric field gradients and quadrupole couplings", "method": {"name": "r²SCAN", "program": "dft", "known_error": "These runs use the DFT code's usual PAW data, as the ground state did."}, "notes": ["The gradients are for atoms at rest. Vzz is the tensor's principal value of largest size. A coupling is the size of eQVzz/h, for the isotope's tabulated quadrupole moment Q (Stone, IAEA, INDC(NDS)-0833, 2021).", "Spin–orbit coupling is left out, which can move the gradients at and beside Pt. In our tests it moved some heavy elements' by next to nothing, and Bi's in Bi₂Se₃ by over half.", "We haven't compared a gradient at Pt with measurement, so the known error doesn't cover it.", "The gradients are those of the magnetic state, whose order, uneven filling of the orbitals or slight distortion can give a site a gradient or an asymmetry that the structure's symmetry forbids. Where it makes a site's atoms differ, the largest is given. An NQR line leaves out the hyperfine field of that order, which would split it.", "The remaining notes are on the crystal's structure and ground state.", "r²SCAN puts the magnetic metals Cr, Fe and Co too low in energy beside many of their compounds, so one that has been made can seem unstable, most of all where that element is among its competing phases.", "r²SCAN can give a metal moments that are too large, or that the real one lacks, and can choose the wrong order."], "caution": "Some of these results are doubtful; see the notes after them.", "structure": {"cell": {"a": 6.658, "c": 2.76}, "sites": [["V", "4g", 0.1705, 0.6705, 0], ["Co", "4h", 0.3709, 0.8709, 0.5], ["Pt", "2b", 0, 0, 0.5]], "relaxed_in": "r²SCAN", "starting_structure": "a calculated one from the Alexandria database"}, "values": {"sites": {"V": {"Vzz_1e21_V_per_m2": 2.16, "asymmetry": 0.88, "isotope": "51V", "quadrupole_coupling_size_MHz": 2.71, "highest_NQR_line_MHz": 0.533}, "Co": {"Vzz_1e21_V_per_m2": 5.21, "asymmetry": 0.33, "isotope": "59Co", "quadrupole_coupling_size_MHz": 52.9, "highest_NQR_line_MHz": 11.2}, "Pt": {"Vzz_1e21_V_per_m2": 2.8, "asymmetry": 0.0, "Vzz_axis": "along c (towards a neighbouring Pt)"}}}, "ground_state": {"method": "r²SCAN", "program": "dft", "energy_above_hull_meV_per_atom": 84, "magnetic_order": "antiferromagnetic", "kind_of_order_is_decided_in_this_method": false}, "notes_on_the_results": {"notes": ["By Löwdin's projections in the DFT code, Pt's d orbitals hold 8.91 electrons, and dxy + dx²−y² − (dxz + dyz)/2 − dz² is −0.03, with z along the axis of Vzz. These counts move charge from anions to cations, so they compare only between sites with like neighbours, and to about 0.03 electron. A positive imbalance makes Vzz more positive, but uneven p orbitals, which aren't counted, often outweigh it.", "The gradient at Pt is what is left of large parts that cancel.", "At V and Co, a coarser mesh of k-points may change the gradient by up to a quarter, or by 0.04 × 10²¹ V/m² where it is small.", "Where the asymmetry is near 1, Vzz's sign and axis say little."]}, "run_times": {"this_property": ["r²SCAN single point with electric field gradients (10 atoms, 3,240 k-points, spin-polarised): 3.6 min on 16 vCPUs (Intel Xeon).", "r²SCAN single point with electric field gradients on a coarser k-mesh as a check (10 atoms, 1,470 k-points, spin-polarised): 2.3 min on 4 vCPUs (Intel Xeon).", "r²SCAN single point (10 atoms, 704 k-points, spin-polarised): 67 s on 16 vCPUs (AMD EPYC).", "Together these used 84 vCPU-minutes."]}}